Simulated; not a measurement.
{"formula": "Ti5Ga3", "space_group": "I4/mcm", "property": "electric field gradients and quadrupole couplings", "method": {"name": "r²SCAN", "program": "dft", "known_error": "In our tests on 74 crystals, none a known magnet or with a U, 83 quadrupole couplings lay typically 10% from the measured ones, but small ones can be far off, and in four salts with nearly degenerate d orbitals Fe's Mössbauer splittings were mostly 1.6 to 3 times too large."}, "notes": ["The gradients are for atoms at rest. Vzz is the tensor's principal value of largest size. A coupling is the size of eQVzz/h, for the isotope's tabulated quadrupole moment Q (Stone, IAEA, INDC(NDS)-0833, 2021). A site's number counts its element's sites in the structure's order.", "The remaining notes are on the crystal's structure and ground state.", "r²SCAN can give a metal moments that are too large, or that the real one lacks, and can choose the wrong order."], "caution": "Some of these results are doubtful; see the notes after them.", "values": {"sites": {"Ti1": {"Vzz_1e21_V_per_m2": 5.06, "asymmetry": 0.02, "isotope": "49Ti", "quadrupole_coupling_size_MHz": 30.2, "highest_NQR_line_MHz": 6.48}, "Ti2": {"Vzz_1e21_V_per_m2": -0.8, "asymmetry": 0.33, "isotope": "49Ti", "quadrupole_coupling_size_MHz": 4.76, "highest_NQR_line_MHz": 1.01}, "Ga1": {"Vzz_1e21_V_per_m2": 4.76, "asymmetry": 0.25, "Vzz_axis": "along c (towards a neighbouring Ga)", "isotope": "69Ga", "quadrupole_coupling_size_MHz": 19.7, "highest_NQR_line_MHz": 9.95}, "Ga2": {"Vzz_1e21_V_per_m2": 2.92, "asymmetry": 0.48, "Vzz_axis": "along c", "isotope": "69Ga", "quadrupole_coupling_size_MHz": 12.1, "highest_NQR_line_MHz": 6.27}}}, "structure": {"cell": {"a": 10.221, "c": 4.963}, "sites": [["Ti", "4b", 0, 0.5, 0.25], ["Ti", "16k", 0.0783, 0.2233, 0], ["Ga", "4a", 0, 0, 0.25], ["Ga", "8h", 0.1633, 0.6633, 0]], "relaxed_in": "r²SCAN", "starting_structure": "a calculated one from the Materials Project"}, "ground_state": {"method": "r²SCAN", "program": "dft", "energy_above_hull_meV_per_atom": 0, "magnetic_order": "antiferromagnetic", "kind_of_order_is_decided_in_this_method": false}, "notes_on_the_results": {"notes": ["By Löwdin's projections, Ga1's p orbital along the axis of Vzz holds 0.78 electrons, and the two across it 0.99 each on average; Ga2's p orbital along the axis of Vzz holds 0.95 electrons, and the two across it 0.96 each on average. These counts move charge from anions to cations, so they compare only between sites with like neighbours, and to about 0.03 electron. In our tests such counts followed large changes of a gradient, but not always those of about 10%.", "At Ti1 and Ti2, a coarser mesh of k-points may change the gradient by up to a quarter, or by 0.04 × 10²¹ V/m² where it is small.", "The gradients are those of the magnetic state, whose order, uneven filling of the orbitals or slight distortion can give a site a gradient or an asymmetry that the structure's symmetry forbids. Where it makes a site's atoms differ, the largest is given. Vzz runs from +1.97 to +2.92 at Ga2 and from −0.80 to −0.77 at Ti2. An NQR line leaves out the hyperfine field of that order, which would split it.", "The remaining notes are on the crystal's structure and ground state.", "Learned potentials relaxed some other structures of this formula and put them higher, and DFT didn't calculate them, so one may still be lower.", "The magnetic order is undecided, since the lowest states are too close to rank with confidence.", "In its magnetic order, a distortion shifts atoms by up to 0.01 Å, which is averaged out in the structure that is given."]}, "run_times": {"this_property": ["r²SCAN single point with electric field gradients, 2 runs (32 atoms, spin-polarised): 46 s (96 k-points) and 66 s (192 k-points) on 16 vCPUs (AMD EPYC).", "r²SCAN single point (32 atoms, 180 k-points, spin-polarised): 91 s on 16 vCPUs (AMD EPYC).", "Together these used 54 vCPU-minutes."]}}